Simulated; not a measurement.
{"formula": "SrCa2Cu6", "space_group": "P6/mmm", "property": "relaxed structure and formation energy", "method": {"name": "r²SCAN", "program": "dft", "known_error": "On alloys and other crystals with few anions or none in our tests, it missed measured formation enthalpies by 0.05 eV per atom and volumes by 1.5% on average. Its competing phases and elements may have used any of our builds. Put on one zero, their energies agreed within 0.13 meV per atom in nine of ten, but about one magnetic run in fifty ended in another state."}, "notes": ["A learned potential took the relaxation's first steps, and DFT finished it. No distortion of lower symmetry was looked for, except any that an order of spins or orbitals brings, so the crystal may be unstable against one.", "The hull is built from a list of measured and predicted phases of these elements, in the same method. Most of those were relaxed by a learned potential and then loosely by DFT, which in a few left the potential's cell as it was.", "In our tests the cohesive energies of 22 transition metals missed by 0.4 eV per atom on average, and a compound carries its elements' errors in proportion.", "The states at the Fermi level are averaged over about 0.1 eV.", "The formation energy is relative to fcc Sr (ferromagnetic in r²SCAN, unlike the real metal; the moments lower that metal by about 8 meV per Sr atom), fcc Ca and fcc Cu.", "Our list of phases has no other structure of this formula, so none was compared."], "values": {"formation_energy_eV_per_atom": -0.048, "energy_above_hull_meV_per_atom": 56, "cohesive_energy_eV_per_atom": 3.31, "band_gap_eV": 0.0, "states_at_fermi_level_per_eV_per_atom": 0.39, "unenhanced_sommerfeld_coefficient_mJ_per_K2_per_mol_of_atoms": 0.91, "density_g_per_cm3": 5.01, "volume_Å3_per_atom": 20.21, "magnetic_order": "none", "dimensions_of_bonding": 3, "is_polar": false, "nearest_neighbours_Å": {"Cu–Cu": 2.38, "Ca–Cu": 3.13, "Sr–Cu": 3.15}, "neighbours": {"Sr": "12 Cu at 3.15 Å", "Ca": "12 Cu at 3.13 Å", "Cu": "3 Cu (1 at 2.38 and 2 at 2.44 Å), 4 Ca at 3.13 Å and 2 Sr at 3.15 Å"}, "shortest_distances_of_other_pairs_Å": {"Sr–Sr": 3.98, "Ca–Ca": 3.98}, "lowest_mixture_of_other_formulas": [{"formula": "CaCu5", "space_group": "P6/mmm", "share_of_atoms": 0.5, "formation_energy_eV_per_atom": -0.115, "structure_is_from": "the Materials Project"}, {"formula": "CaCu", "space_group": "P2_1/m", "share_of_atoms": 0.278, "formation_energy_eV_per_atom": -0.108, "structure_is_from": "the Materials Project"}, {"formula": "SrCu", "space_group": "P6_3/mmc", "share_of_atoms": 0.222, "formation_energy_eV_per_atom": -0.076, "structure_is_from": "the Materials Project"}], "energy_above_that_mixture_meV_per_atom": 56}, "structure": {"cell": {"a": 7.263, "c": 3.981}, "sites": [["Sr", "1a", 0, 0, 0], ["Ca", "2c", "1/3", "2/3", 0], ["Cu", "6k", 0.3362, 0, 0.5]], "relaxed_in": "r²SCAN", "before_relaxation": {"source": "a calculated one from the Alexandria database", "space_group": "P6/mmm", "cell": {"a": 7.332, "c": 4.021}, "sites": [["Sr", "1a", 0, 0, 0], ["Ca", "2c", "1/3", "2/3", 0], ["Cu", "6k", 0.3361, 0, 0.5]]}}, "notes_on_the_results": {"notes": ["No lower state came from starting with parallel spins."]}, "run_times": {"relaxation_and_ground_state": ["The learned potential PET-MAD, first guess at the structure, which DFT may not use (9 atoms): 16 s on 4 vCPUs (AMD EPYC).", "r²SCAN single point, 5 runs (9 atoms): from 8 s (225 k-points, light settings) to 16 s (637 k-points) on 4 vCPUs (AMD EPYC), summing to 66 s.", "r²SCAN relaxation (9 atoms, 250 k-points, 4 steps): 21 s on 4 vCPUs (AMD EPYC).", "r²SCAN single point with band energies (9 atoms, 360 k-points, bands at 128 k-points): 9 s on 16 vCPUs (AMD EPYC).", "Together these used 9.3 vCPU-minutes."]}}